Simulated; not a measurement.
{"fragment": "SiH2CH3", "formula": "SiCH5", "covered_by": "CH3*, 8 in the cell, or 7.6 a nm²", "face": "δ-Ni₂Si(100)", "about": "Part of a network of reactions for the thermal atomic layer deposition of Ni2Si on itself. The slab was cut from the crystal at rev-vdW-DF2's lattice (a = 5.016, b = 3.715, c = 7.040 Å), and is 6.9 Å thick, with its lowest 44% of atoms held and Ni outermost. In rev-vdW-DF2 it had the lowest surface energy, by only 1 to 3%, of 57 endings of 9 low-index faces that aren't polar, each in its smallest cell, at chemical potentials midway between those of the film's equilibria with its two neighbouring solids. In rev-vdW-DF2's tests of this slab with Cl, CO and an adatom, a finer k-mesh than the energies' moved an energy of adsorption by up to 0.007 eV (0.5%), a wider cell (where the site was the same) by 0.009 eV (0.7%), and more held layers by 0.07 eV (5.0%), where the percentages are of those energies' mean size. The film is taken to be this form of the crystal, though it may grow in another, or be amorphous.", "method": "Plane-wave PAW DFT in our DFT code. rev-vdW-DF2 made the structures and vibrations, from starts that learned potentials proposed, and r²SCAN+rVV10, optB88-vdW and RPBE are single points on those structures. optB88-vdW is close kin to rev-vdW-DF2, so their agreement shows little. RPBE has no dispersion, so it binds large fragments too weakly, to the slab and to each other. A star marks what is adsorbed. Energies are electronic, with no zero-point energy unless they say so. PET-MAD ran with D3 dispersion. The slab is Ni48Si24, with its lowest 32 atoms held, in a cell of 1.05 nm² by 25 Å, with a dipole correction. Its k-mesh is 2×2 shifted for structures and 3×3 for energies, which are extrapolated from a Gaussian smearing of 0.2 eV. Each energy had a search for lower electronic states. rev-vdW-DF2's also tested for a magnet, and the other methods have spin only where it found one. In a bond or a structure the slab's atoms are marked (s) and the layer's (l), and z is from the slab's highest atom under the layer alone. Atoms count as bonded within 1.22 times the sum of their covalent radii plus 0.1 Å, and hollows of different stacking aren't told apart. Wavenumbers are with the slab held still, so by the reduced mass the stretch of a bond to one of its atoms is too low, by up to about half where that atom is much the lighter. The layer is held still too, so the stretch of a heavy atom's bond to one of its light atoms can be several times too low. The layer's copies are spectators, and whatever the equation names is added to them. Every structure has that same count, which stay whole on the slab but are arranged anew, and its energy is taken against the layer alone, as its own search arranged it, which needn't be the lowest way. What is added can squeeze the spectators into the rest of a small cell, which can cost more than on a wide face at this coverage. Only a metal atom that is added, bare or in a complex, may bond to spectators, and not if one of its ligands is their like. Any other bond to one counts as another species, and so as another step. Whether such a layer would form, or last at a process's temperature, isn't tested here.", "the_layer_alone_in_rev-vdW-DF2": {"copies_by_their_bonds": {"C to 1 Ni and 1 Si": 4, "C to 2 Ni": 2, "C to 1 Ni": 2}}, "known_errors": ["Against 9 binding energies of H, O and small molecules on Ru, Rh and Ir, derived from measurements, the mean absolute error was 0.33 eV (29% of the mean size) in rev-vdW-DF2, 0.49 (43%) in r²SCAN+rVV10, 0.33 (29%) in optB88-vdW and 0.29 (25%) in RPBE. In rev-vdW-DF2, all of them were too strong. RPBE's error is mostly that of NH₃ and two alkanes, which it binds too weakly or not at all. In rev-vdW-DF2, 7 differences between them of over 0.2 eV (0.61 on average) were 25% off, and 100% had the right sign. So rev-vdW-DF2 missed our pass mark (0.2 eV and 25%, with differences under 50% off and 85% right in sign). Trends between faces are barely tested. No measured case had a halogen, a precursor or a large ligand, or was on Mo or a compound.", "That check is of clean faces. Among spectators only two values were checked, water's binding among O on Ru and CO's barrier to burning among O on Rh (with 0.44 of a layer, against the measured 0.5), and the mean absolute error was 0.18 eV (20% of the mean size) in rev-vdW-DF2, 0.33 (37%) in r²SCAN+rVV10, 0.18 (21%) in optB88-vdW and 0.27 (30%) in RPBE. These are too few for a pass.", "A lower arrangement may exist. A fragment that is no step's reactant has seldom had such a start.", "Of 161 random states and tops on covered faces, a search twice as long from another seed found one lower by over 0.1 eV for 29 (18%), by 1.12 eV at most, and only a higher one for 25. It found one for 1 of the 2 that had none.", "In 14 random cases with no spin in the narrower cells, VASP's r²SCAN+rVV10 gave the saddles' heights over their two ends within 0.008 eV of this program's on average (1.0% of their mean size), and 0.04 eV at worst."], "search": "The learned potential PET-MAD relaxed 64 starts, and then 32 changes to the lowest. Some were set aside, as it bonded to a spectator (10 starts); a spectator rose out of contact with the slab (3 starts). Another learned potential relaxed the lowest again. DFT relaxed 5 of the proposed structures.", "reaction": "CH4(g) + SiH4(g) → SiH2CH3* + 1.5 H2(g)", "its_energy_eV": {"covered": {"rev-vdW-DF2": 0.25, "r²SCAN+rVV10": 0.23, "optB88-vdW": 0.08, "RPBE": 1.47, "range": "1.39 eV, 274% of their mean size (0.17 eV without RPBE)", "signs": "agree"}, "clean": {"rev-vdW-DF2": -1.74, "r²SCAN+rVV10": -2.05, "optB88-vdW": -1.53, "RPBE": -0.94}}, "rise_from_the_clean_face_eV": {"rev-vdW-DF2": 1.99, "r²SCAN+rVV10": 2.28, "optB88-vdW": 1.61, "RPBE": 2.41, "range": "0.80 eV, 39% of their mean size (0.67 eV without RPBE)", "signs": "agree"}, "in_rev-vdW-DF2": {"bonded": "Si to 2 Ni; H to 1 Ni", "bonded_on_the_clean_face": "Si to 3 Ni; H to 1 Ni (×2)", "bonds_to_the_slab_Å": {"Si5–Ni(s)": [2.27, 2.31], "H6–Ni(s)": [1.62]}, "own_bonds_Å": {"C1–H2": 1.1, "C1–H3": 1.09, "C1–H4": 1.1, "C1–Si5": 1.89, "Si5–H6": 1.66, "Si5–H7": 1.5}, "bader_charge_e": 0.13, "bader_charges_e": {"C1": -0.69, "H2": 0.01, "H3": 0.01, "H4": 0.02, "Si5": 1.95, "H6": -0.52, "H7": -0.65}, "work_function_eV": {"the_layer_alone": 4.36, "with_it": 4.38}, "wavenumbers_cm-1": "113 161 170 200 222 281 476 649 673 731 747 893 1221 1246 1401 1408 1544 2108 2949 3014 3078", "to_the_nearest_spectators_Å": ["H3–H(l) 2.06", "H7–H(l) 2.09", "H3–H(l) 2.23"], "structure_Å": "C1 0.00 0.00 2.86; H2 0.44 0.90 3.31; H3 0.80 -0.69 2.57; H4 -0.61 -0.50 3.62; Si5 -1.15 0.50 1.44; H6 -2.27 -0.72 1.51; H7 -1.93 1.63 2.05; Ni(s) -0.48 0.94 -0.73; Ni(s) -2.18 -0.79 -0.11; H(l) 0.74 -2.72 2.26; H(l) -4.00 1.46 2.29; H(l) 2.69 0.01 1.61"}, "notes_on_the_results": {"doubts": ["SiH2CH3*, with the layer, moves an atom of the slab by about 1.2 Å, so it doesn't simply lie on the face as that was cut."]}, "run_times": ["a search for a fragment's layers with the learned potential PET-MAD (128 atoms): 4,449 s on 16 vCPUs (AMD EPYC).", "anneals by molecular dynamics, and relaxations with a learned potential, and not DFT (104 atoms): 88 s on one shared H100.", "relaxations with a learned potential, and not DFT, 2 runs (104 to 111 atoms): 2 s each on one shared H100.", "rev-vdW-DF2 relaxation of a slab in our DFT code, 10 runs (104 to 111 atoms): 66 to 417 s each on 16 vCPUs (AMD EPYC, Intel Xeon).", "rev-vdW-DF2 single point on a slab in our DFT code, with a search for lower electronic states, 4 runs (104 to 111 atoms): 48 to 538 s each on 16 vCPUs (AMD EPYC, Intel Xeon).", "a search for a fragment's poses with the learned potential PET-MAD (79 atoms): 317 s on 16 vCPUs (Intel Xeon).", "a search for a fragment's poses among spectators with the learned potential PET-MAD (111 atoms): 764 s on 16 vCPUs (Intel Xeon).", "r²SCAN+rVV10 single point on a slab in our DFT code, with a search for lower electronic states, 2 runs (104 to 111 atoms): 180 to 216 s each on 16 vCPUs (AMD EPYC, Intel Xeon).", "optB88-vdW single point on a slab in our DFT code, with a search for lower electronic states, 2 runs (104 to 111 atoms): 78 to 118 s each on 16 vCPUs (Intel Xeon).", "RPBE single point on a slab in our DFT code, with a search for lower electronic states, 2 runs (104 to 111 atoms): 53 to 127 s each on 16 vCPUs (Intel Xeon).", "rev-vdW-DF2 force constants of an adsorbate by finite differences in our DFT code, 2 runs (111 atoms): 224 to 387 s each on 16 vCPUs (AMD EPYC)."]}